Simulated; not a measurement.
{"formula": "Ba2RuRhGe2", "space_group": "P-4m2", "property": "relaxed structure and formation energy", "method": {"name": "r²SCAN+rVV10", "program": "dft", "known_error": "On layered crystals in our tests, it missed measured formation enthalpies by 0.08 eV per atom and volumes by 1.9% on average. Its competing phases and elements may have used one too. Put on one zero, their energies agreed within 0.13 meV per atom in nine of ten, but about one magnetic run in fifty ended in another state."}, "notes": ["A learned potential took the relaxation's first steps, and DFT finished it. No distortion of lower symmetry was looked for, except any that an order of spins or orbitals brings, so the crystal may be unstable against one.", "The hull is built from a list of measured and predicted phases of these elements, in the same method. Most of those were relaxed by a learned potential and then loosely by DFT, which in a few left the potential's cell as it was.", "In our tests the cohesive energies of 22 transition metals missed by 0.4 eV per atom on average, and a compound carries its elements' errors in proportion.", "The states at the Fermi level are averaged over about 0.1 eV.", "The formation energy is relative to bcc Ba, hcp Ru, fcc Rh and diamond Ge.", "Our list of phases has no other structure of this formula, so none was compared."], "caution": "Some of these results are doubtful; see the notes after them.", "structure": {"cell": {"a": 4.313, "c": 8.367}, "sites": [["Ba", "2g", 0, 0.5, 0.3072], ["Ru", "1a", 0, 0, 0], ["Rh", "1b", 0.5, 0.5, 0], ["Ge", "2g", 0, 0.5, 0.8559]], "relaxed_in": "r²SCAN+rVV10", "before_relaxation": {"source": "a calculated one from the Open Quantum Materials Database", "space_group": "P-4m2", "cell": {"a": 4.35, "c": 8.685}, "sites": [["Ba", "2g", 0, 0.5, 0.3028], ["Ru", "1a", 0, 0, 0], ["Rh", "1b", 0.5, 0.5, 0], ["Ge", "2g", 0, 0.5, 0.8588]]}}, "values": {"formation_energy_eV_per_atom": -0.633, "energy_above_hull_meV_per_atom": 7, "cohesive_energy_eV_per_atom": 4.81, "band_gap_eV": 0.0, "states_at_fermi_level_per_eV_per_atom": 0.57, "unenhanced_sommerfeld_coefficient_mJ_per_K2_per_mol_of_atoms": 1.34, "density_g_per_cm3": 6.66, "volume_Å3_per_atom": 25.94, "magnetic_order": "none", "dimensions_of_bonding": 2, "is_polar": false, "nearest_neighbours_Å": {"Rh–Ge": 2.47, "Ru–Ge": 2.47, "Ba–Ge": 3.34}, "neighbours": {"Ba": "4 Ge at 3.34 Å, 2 Ru at 3.36 Å, 2 Rh at 3.36 Å and 8 Ba (4 at 4.31 and 4 at 4.44 Å) [1 more Ge at 3.78 Å]", "Ru": "4 Ge at 2.47 Å, 4 Rh at 3.05 Å and 4 Ba at 3.36 Å", "Rh": "4 Ge at 2.47 Å, 4 Ru at 3.05 Å and 4 Ba at 3.36 Å", "Ge": "2 Ru at 2.47 Å, 2 Rh at 2.47 Å and 4 Ba at 3.34 Å [1 more Ba at 3.78 Å]"}, "shortest_distances_of_other_pairs_Å": {"Ge–Ge": 3.89}, "lowest_mixture_of_other_formulas": [{"formula": "Ba2Ge", "space_group": "Pnma", "share_of_atoms": 0.333, "formation_energy_eV_per_atom": -0.662, "structure_is_from": "the Materials Project"}, {"formula": "BaRh2Ge2", "space_group": "I4/mmm", "share_of_atoms": 0.278, "formation_energy_eV_per_atom": -0.823, "structure_is_from": "the Materials Project"}, {"formula": "BaRuRhGe2", "space_group": "I-4m2", "share_of_atoms": 0.278, "formation_energy_eV_per_atom": -0.687, "structure_is_from": "Alexandria"}, {"formula": "Ru", "share_of_atoms": 0.111}], "energy_above_that_mixture_meV_per_atom": 7}, "notes_on_the_results": {"notes": ["The strongest bonds, judged by their lengths, form layers, and the shortest contact between those is Ba–Ba at 4.44 Å.", "No lower state came from starting with parallel or opposed spins. The first, coarse run had moments, which died in the relaxation.", "The Ba–Ba contact of 4.44 Å isn't counted as a bond, but is at most 5% longer than the bonds in Ba metal, so the crystal's bonding may well be three-dimensional after all."]}, "run_times": {"relaxation_and_ground_state": ["The learned potential PET-MAD, first guess at the structure, which DFT may not use (6 atoms): 13 s on 4 vCPUs (Intel Xeon).", "r²SCAN+rVV10 single point, 10 runs: from 10 s (6 atoms, 192 k-points, light settings) to 47 s (12 atoms, 128 k-points, spin-polarised, light settings) on 4 vCPUs (AMD EPYC), summing to 4.0 min.", "r²SCAN+rVV10 single point, 2 runs (12 atoms, 96 k-points, spin-polarised, light settings): 15 to 22 s each on 16 vCPUs (AMD EPYC).", "r²SCAN+rVV10 relaxation, 2 runs (6 atoms, 216 k-points, spin-polarised, 6 steps): 21 to 23 s each on 16 vCPUs (AMD EPYC).", "r²SCAN+rVV10 single point with band energies (6 atoms, 294 k-points, bands at 148 k-points): 19 s on 16 vCPUs (AMD EPYC).", "Together these used 43 vCPU-minutes."]}}